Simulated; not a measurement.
{"formula": "LaAs2P3", "space_group": "P2_1/m", "property": "band gap", "method": {"name": "HSE06, without phonons or spin–orbit coupling, but for the values that name the coupling", "program": "dft"}, "notes": ["HSE06's band edges were sought on its k-mesh, at points where the ground state's bands lie at or near their edges, and where its own levels pointed to a narrower gap. So a place that symmetry doesn't fix is usually taken from those bands, and is only rough.", "The change that spin–orbit coupling makes to the gap is from HSE06 made self-consistent with it.", "Coordinates of k are in the reciprocal axes of the conventional cell."], "caution": "The crystal's structure or ground state is in some doubt; see the notes after the results.", "values": {"band_gap_eV": 0.09, "gap_type": "indirect", "valence_top_at": "zone-boundary point k = (0.5, 0, −0.5)", "conduction_bottom_at": "near k = (0, 0.17, 0.5)", "least_direct_gap_eV": 0.78, "least_direct_gap_at": "zone-boundary point k = (0.5, 0, 0)", "band_gap_with_spin_orbit_eV": 0.09, "least_direct_gap_with_spin_orbit_eV": 0.78}, "structure": {"cell": {"a": 4.967, "b": 9.854, "c": 5.771, "beta": 107.26}, "sites": [["La", "2e", 0.0807, 0.25, 0.3861], ["As", "4f", 0.2785, 0.5517, 0.3778], ["P", "2e", 0.2837, 0.25, 0.9325], ["P", "4f", 0.3841, 0.593, 0.0219]], "relaxed_in": "r²SCAN", "starting_structure": "a calculated one, made by putting other elements into a structure from the Materials Project or the Crystallography Open Database and relaxing it with the learned potential PET-OMat"}, "ground_state": {"method": "r²SCAN", "program": "dft", "energy_above_hull_meV_per_atom": 11, "band_gap_eV": 0.0, "magnetic_order": "none"}, "notes_on_the_results": {"notes": ["The remaining notes are on the crystal's structure and ground state.", "The ground state's bands, in r²SCAN, touch or overlap only slightly, and that functional can close a real gap."], "on_the_method": {"known_error": "In our tests on 27 semiconductors to which it gave under 1 eV, HSE06 missed the measured gap by 0.2 eV on average."}}, "run_times": {"this_property": ["HSE06 single point with band energies, 6 runs (12 atoms): from 17 s (18 k-points, bands at 6 k-points) to 43 s (72 k-points, bands at 5 k-points) on 16 vCPUs (AMD EPYC), summing to 3.0 min.", "r²SCAN+SOC single point with band energies (12 atoms, 96 k-points, with a search for the band edges over many further k-points): 36 s on 16 vCPUs (AMD EPYC).", "HSE06+SOC single point with band energies, 2 runs (12 atoms, 40 k-points): 2.2 min (bands at 3 k-points) and 2.6 min (bands at 5 k-points) on 32 vCPUs (AMD EPYC).", "Together these used 3.5 vCPU-hours."]}}